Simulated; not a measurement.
{"formula": "CaMgB14", "space_group": "Imma", "property": "point defect", "of": {"defect": "B vacancy", "site": ["B", "8h", 0, 0.1374, 0.3763]}, "method": {"name": "DD-RSH-CAM supercell at one k-point, with the atoms held where r²SCAN left them after a search in PBEsol, and corrected for its size", "program": "VASP 6.6.1, with our DFT code for the band gap and the permittivities, and pydefect 0.10.1 for the correction"}, "notes": ["The remaining notes are on the crystal's structure and ground state.", "The gap in r²SCAN is typically 20 to 30% too narrow, by our tests."], "caution": "Some of these results are doubtful; see the notes after them.", "structure": {"cell": {"a": 5.929, "b": 10.632, "c": 8.256}, "sites": [["Ca", "4e", 0, 0.25, 0.6395], ["Mg", "4c", 0.25, 0.25, 0.25], ["B", "8h", 0, 0.0829, 0.1716], ["B", "8h", 0, 0.1374, 0.3763], ["B", "8h", 0, 0.1654, 0.973], ["B", "16j", 0.158, 0.0599, 0.8392], ["B", "16j", 0.2482, 0.0772, 0.0455]], "relaxed_in": "r²SCAN", "starting_structure": "a calculated one from the Alexandria database"}, "values": {"host_band_gap_eV": 1.81, "stable_charges": [3, 2, 1, 0, -1, -2], "transition_levels": [{"charges": "+3/+2", "above_valence_band_eV": 0.37, "below_conduction_band_eV": 1.45}, {"charges": "+2/+1", "above_valence_band_eV": 0.66, "below_conduction_band_eV": 1.15}, {"charges": "+1/0", "above_valence_band_eV": 1.01, "below_conduction_band_eV": 0.8}, {"charges": "0/-1", "above_valence_band_eV": 1.38, "below_conduction_band_eV": 0.43}, {"charges": "-1/-2", "above_valence_band_eV": 1.64, "below_conduction_band_eV": 0.18}]}, "ground_state": {"method": "r²SCAN", "program": "our DFT code", "energy_above_hull_meV_per_atom": 22, "magnetic_order": "none"}, "notes_on_the_results": {"notes": ["Charges from +3 to −3 were calculated, in a supercell of 128 atoms whose images lie 10.2 Å apart. There, at one mean-value k-point, away from Γ, VASP relaxed 27 defect structures with PBEsol, and then, with r²SCAN, the best at each charge that the defect held. A relaxation stops, often at its first step in the second functional, once it is predicted to gain under 4 meV more in the first or 8 meV in the second, and that gain is counted. One that runs out of steps may have up to 50 meV left. The size correction (after Kumagai and Oba) uses a static permittivity of 11.5 to 12.6 by axis. Of three sites it is on the one that is lowest at a charge of +1, by 0.12 and 0.71 eV in PBEsol. Its other charges were started only there, and on another site its levels may differ. Of the five sites that B has, only three were calculated.", "VASP then ran DD-RSH-CAM on six of the defect's structures and on the perfect cell, with the atoms held. Those are the states that were stable in r²SCAN or might become so, and the hybrid hasn't tested any other charge. The valence-band top is the perfect cell's highest level, moved by r²SCAN's step from its k-point to the true top, and the gap of 1.8 eV is DD-RSH-CAM's by our DFT code. DD-RSH-CAM's share of exact exchange falls from 100% at short range to 12% at long range, which is the inverse of the crystal's electronic permittivity, and is half way between at 0.3 Å.", "As the Fermi level rises through the gap, the defect's charge goes from +3 to +2, then +1, then 0, then −1, then −2. (+3/+2) lies 0.37 eV above the valence-band top and 1.45 eV below the conduction-band bottom. (+2/+1) lies 0.66 eV above the valence-band top and 1.15 eV below the conduction-band bottom. (+1/0) lies 1.01 eV above the valence-band top and 0.80 eV below the conduction-band bottom. (0/−1) lies 1.38 eV above the valence-band top and 0.43 eV below the conduction-band bottom. (−1/−2) lies 1.64 eV above the valence-band top and 0.18 eV below the conduction-band bottom.", "Counting from the valence-band top, the study from r²SCAN's energies, in HSE06's gap of 1.8 eV, has (+3/+2) at 0.31 eV; (+2/+1) at 0.67 eV; (+1/0) at 1.04 eV; (0/−1) at 1.45 eV; (−1/−2) at 1.61 eV. That puts (+3/+2) 1.46 eV, (+2/+1) 1.10 eV, (+1/0) 0.73 eV, (0/−1) 0.32 eV and (−1/−2) 0.17 eV below HSE06's conduction-band bottom.", "At a charge of +1, with two unpaired electrons and 48% of the atoms' spin on two B, its 3 nearest B (at first 1.75 to 1.79 Å away) move about 0.1 Å outwards. At a charge of 0, with three unpaired electrons and 63% of the atoms' spin on four B, its 3 nearest B (at first 1.75 to 1.79 Å away) move about 0.1 Å outwards. At a charge of +2, with one unpaired electron and 37% of the atoms' spin on one B, its 3 nearest B (at first 1.75 to 1.79 Å away) move about 0.15 Å outwards. At a charge of −1, one B atom nearby moves 2.1 Å, into the empty site (so that the vacancy is then on that atom's site), and then has 3 B at 1.73 to 2.07 Å. At a charge of +3, its 3 nearest B (at first 1.75 to 1.79 Å away) move about 0.15 Å outwards.", "That near the conduction-band bottom, and at so high a charge, (−1/−2) may not lie in the gap at all, given the error of the correction for the cell's size.", "Each charge's spin was chosen at a k-point that splits degenerate levels, and in PBEsol unless another came close there, so a higher one may be the true one. At a charge of −1 the vacancy has moved from the site that is named to a neighbouring one, which may be of another kind. Only the nearest neighbours are listed, so longer bonds may be left out.", "In r²SCAN another spin lay about as low at a charge of 0. The hybrid wasn't run with that spin, so such a charge may be more stable than it seems here."], "on_the_method": {"known_error": "This sort of defect wasn't checked systematically, but donors' levels deeper than 0.1 eV were 0.4 eV from measured ones on average, and anion vacancies' 0.2 eV."}}, "run_times": {"this_property": ["Our DFT code, r²SCAN DFPT permittivity and Born charges with their ground state (32 atoms, 72 k-points, further k-points of its own for the field's response): 28 s on 16 vCPUs (AMD EPYC).", "Our DFT code, RPA@r²SCAN dielectric matrix at one q-point with its ground state (32 atoms, 3 k-points, 1,086 empty bands, 150 eV screening cutoff): 16 s on 16 vCPUs (AMD EPYC).", "Our DFT code, DD-RSH-CAM single point (32 atoms, 75 k-points): 85 s on 16 vCPUs (Intel Xeon).", "Our DFT code, DD-RSH-CAM's screened stand-in single point with band energies (32 atoms, 75 k-points, bands at 5 k-points): 2.2 min on 16 vCPUs (AMD EPYC).", "Our DFT code, r²SCAN single point (32 atoms, 45 k-points): 6 s on 4 vCPUs (AMD EPYC).", "Our DFT code, HSE06 single point with band energies (32 atoms, 75 k-points, bands at 5 k-points): 2.4 min on 16 vCPUs (AMD EPYC).", "Our DFT code, r²SCAN single point with band energies (32 atoms, 75 k-points, bands at 4 k-points): 9 s on 4 vCPUs (AMD EPYC).", "Our DFT code, r²SCAN DFPT Γ-point phonons, permittivity and Born charges with their ground state (32 atoms, 72 k-points, further k-points of its own for the field's response): 73 s on 16 vCPUs (AMD EPYC).", "pydefect, finite-size charge corrections, 33 runs: 2 to 4 s each on 4 vCPUs, summing to 88 s.", "Its runs, timed or not, include those on the perfect crystal, and the semilocal search for the defect's structures."]}}